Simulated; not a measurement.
{"formula": "Ni6S5", "space_group": "Cmc2_1", "property": "magnetic ground state among collinear orders", "method": {"name": "r²SCAN", "program": "dft", "known_error": "On metals of V to Ni other than oxides and halides in our tests, it told rightly whether a magnet has a net moment or is an antiferromagnet in 82 of 96, made strong magnets' net moments 14% too large on average, and gave moments to 13 of 22 that have no magnetic order. Its competing phases and elements may have used any of our builds. Put on one zero, their energies agreed within 0.13 meV per atom in nine of ten, but about one magnetic run in fifty ended in another state."}, "notes": ["The moments are spins alone, and a site's is that within a sphere whose radius is about 0.4 of its atom's shortest bond.", "A label such as Ni1 counts that element's sites, in the structure's order.", "Plain r²SCAN's moments in the antiferromagnetic metals that we tested were about right where the measured ones are large, but 1 to 2 μB too high where those are about 2 μB or less. Plain r²SCAN also gives moments, small or large, to many metals that have no magnetic order."], "caution": "Some of these results are doubtful; see the notes after them.", "structure": {"cell": {"a": 3.303, "b": 11.587, "c": 16.23}, "sites": [["Ni", "4a", 0, 0.0214, 0], ["Ni", "4a", 0, 0.1785, 0.1022], ["Ni", "4a", 0, 0.1816, 0.5362], ["Ni", "4a", 0, 0.3608, 0.8156], ["Ni", "4a", 0, 0.4323, 0.3856], ["Ni", "4a", 0, 0.4472, 0.2361], ["S", "4a", 0, 0.0909, 0.219], ["S", "4a", 0, 0.1107, 0.4093], ["S", "4a", 0, 0.1593, 0.8104], ["S", "4a", 0, 0.3629, 0.1158], ["S", "4a", 0, 0.3646, 0.5132]], "relaxed_in": "r²SCAN", "starting_structure": "a calculated one from the Alexandria database"}, "values": {"magnetic_order": "antiferromagnetic", "kind_of_order_is_decided_in_this_method": true, "net_moment_μB_per_formula_unit": 0.0, "site_moments_μB": {"Ni1": [0.04, -0.04], "Ni3": [0.06, -0.06], "Ni4": [0.56, -0.56], "Ni5": [0.65, -0.65], "Ni6": [0.73, -0.73]}, "list_of_orders": [{"order": "the ground state's order (spins opposed in none of the Ni5–Ni6 pairs at 2.42 Å, all of the Ni4–Ni4 pairs at 3.29 Å, half of the Ni4–Ni5 pairs at 3.89 Å and all of the Ni5–Ni6 pairs at 5.88 Å)", "energy_meV_per_magnetic_atom": -4.8}, {"order": "spins opposed in none of the Ni5–Ni6 pairs at 2.42 Å, all of the Ni4–Ni4 pairs at 3.29 Å, half of the Ni4–Ni5 pairs at 3.89 Å and none of the Ni5–Ni6 pairs at 5.88 Å", "energy_meV_per_magnetic_atom": -2.3}, {"order": "spins opposed in all of the Ni5–Ni6 pairs at 2.42 Å, none of the Ni4–Ni4 pairs at 3.29 Å, none of the Ni4–Ni5 pairs at 3.89 Å and none of the Ni5–Ni6 pairs at 5.88 Å (0.4 μB on Ni)", "energy_meV_per_magnetic_atom": -0.8}, {"order": "spins opposed in all of the Ni5–Ni6 pairs at 2.42 Å, none of the Ni4–Ni4 pairs at 3.29 Å, none of the Ni4–Ni5 pairs at 3.89 Å and all of the Ni5–Ni6 pairs at 5.88 Å (0.4 μB on Ni)", "energy_meV_per_magnetic_atom": 0}]}, "ground_state": {"method": "r²SCAN", "program": "dft", "energy_above_hull_meV_per_atom": 64}, "notes_on_the_results": {"notes": ["By their coarse meshes of k-points, the list's energies can be several meV off.", "Spins are parallel out to 2.65 Å, and opposed in all of the Ni4–Ni4 pairs at 3.30 Å and in all of the Ni5–Ni5 pairs at 3.30 Å.", "This is the lowest state found from 16 collinear starts. The list's distances and energies, per magnetic atom, are from rougher runs with fewer k-points, on the structure relaxed from parallel spins. With the two compared states relaxed and with the full k-points, this state lies 8.6 meV per magnetic atom below the state that parallel spins led to. Some spins of a parallel start turned over by themselves, so there is no relaxed parallel state to compare with. The list leaves out further states, from +0.2 up. The atoms that count as magnetic here are half of the Ni."]}}